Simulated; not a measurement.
{"formula": "MgFe2(PO4)2", "space_group": "C2/c", "property": "orbital make-up of the electronic states", "method": {"name": "r²SCAN+U (U = 2.5 eV on Fe), with Löwdin's projections of the states", "program": "our DFT code", "known_error": "In our tests on eleven compounds of Cr to Ni, VASP's U, which acts on other orbitals than our DFT code's, gave the d states 1 to 9 points more of the valence edge, in one made the lowest empty state another band's, and moved the d states' centre up by up to 0.4 eV and the anion's p down by up to 0.6 in the five where those were compared, while another choice of orbitals often changes a share by 10 to 60% of itself."}, "notes": ["Our DFT code projects the states on free atoms' orbitals, made orthogonal by Löwdin's method, and our own script averages over energy, so counts and shares are approximate.", "A shell's centre is the mean energy of the middle 80% of its filled states, over all its element's atoms, and its marks are the means around their 10% and 90% points. Its count includes its share of the bonds, so a formally empty shell has one too.", "What a shell has below the lowest energy that is counted, as in the 2s bands of N, O and F, is left out, so its count can be short.", "Energies are from the valence-band top, and states are counted down to −12 eV. A shell may have gaps between its marks, so its centre is a mean and needn't be a level. Weight in a distant band can pull a mark far out, and the centre too.", "The U lowers the filled states of the shell that it acts on and raises the empty ones, so these figures depend on its size.", "The shares of the highest filled and the lowest empty state are means over any states that are degenerate with them. Those within 0.3 eV can differ, since a flatter band nearby can outweigh that state.", "The rest of the states lies in shells that aren't named, such as most elements' outer s, or in no orbital, as between the atoms. Most metals' empty p shells aren't projected on, so their neighbours' counts and shares take in part of that weight.", "The remaining notes are on the crystal's structure and ground state.", "In our tests on oxides, the gap in r²SCAN with a U missed measured ones by 0.5 eV on average, and was about as often too wide as too narrow.", "r²SCAN+U can choose the wrong magnetic order, or give one to a crystal that really has none."], "caution": "The crystal's structure or ground state is in some doubt; see the notes after the results.", "structure": {"cell": {"a": 16.439, "b": 5.144, "c": 16.382, "beta": 120.41}, "sites": [["Mg", "8f", 0.1527, 0.2084, 0.1234], ["Fe", "4c", 0.25, 0.25, 0], ["Fe", "4e", 0, 0.0288, 0.25], ["Fe", "8f", 0.0941, 0.1949, 0.4652], ["P", "8f", 0.0236, 0.302, 0.6136], ["P", "8f", 0.2107, 0.2251, 0.3544], ["O", "8f", 0.032, 0.405, 0.0973], ["O", "8f", 0.0625, 0.242, 0.7172], ["O", "8f", 0.0821, 0.2218, 0.9495], ["O", "8f", 0.0816, 0.1427, 0.5805], ["O", "8f", 0.1149, 0.2171, 0.3527], ["O", "8f", 0.2006, 0.2532, 0.2592], ["O", "8f", 0.2336, 0.0436, 0.5787], ["O", "8f", 0.2328, 0.4752, 0.0946]], "relaxed_in": "r²SCAN+U (U = 2.5 eV on Fe)", "starting_structure": "a calculated one from the Materials Project"}, "values": {"filled_shells": {"Fe 3d": {"electrons_per_atom": 6.2, "centre_eV": -3.47, "lower_mark_eV": -6.3, "upper_mark_eV": -0.5}, "P 3p": {"electrons_per_atom": 1.0, "centre_eV": -6.65, "lower_mark_eV": -7.9, "upper_mark_eV": -3.7}, "O 2p": {"electrons_per_atom": 5.1, "centre_eV": -4.48, "lower_mark_eV": -7.9, "upper_mark_eV": -2.0}}, "shares_within_0.3_eV_of_the_valence_band_top_percent": {"Fe 3d": 90, "O 2p": 7, "the rest": 2}, "shares_within_0.3_eV_of_the_conduction_band_bottom_percent": {"Fe 3d": 87, "O 2p": 3, "the rest": 9}, "shares_of_the_highest_filled_state_percent": {"Fe 3d": 88, "O 2p": 9, "the rest": 3}, "shares_of_the_lowest_empty_state_percent": {"Fe 3d": 76, "O 2p": 3, "the rest": 21}, "other_spins_edge_below_the_valence_band_top_eV": 0.2, "other_spins_edge_above_the_conduction_band_bottom_eV": 0.65, "top_and_bottom_have_opposite_spins": true}, "ground_state": {"method": "r²SCAN+U", "program": "our DFT code", "energy_above_hull_meV_per_atom": 42, "magnetic_order": "ferrimagnetic", "kind_of_order_is_decided_in_this_method": false}, "notes_on_the_results": {"notes": ["The remaining notes are on the crystal's structure and ground state.", "The magnetic order is undecided, since the lowest states are too close to rank with confidence.", "The electrons with a U may settle in several states, and this is the lowest that a search found in this cell."]}, "run_times": {"this_property": ["Our DFT code, r²SCAN+U single point with density of states (52 atoms, 5×5×5 k-mesh, 12×12×12 k-mesh for the density of states, spin-polarised): 21 min on 16 vCPUs (AMD EPYC)."]}}